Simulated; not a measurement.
{"formula": "SrMoO3", "space_group": "P4/mmm", "property": "core-level binding energy in X-ray photoemission", "of": {"line": "Sr 3d5/2"}, "method": {"name": "r²SCAN+U (U = 2.7 eV on Mo) without the valence electrons' spin–orbit coupling, with a core electron lifted to the Fermi level on one atom in a supercell of 40 atoms, and the valence electrons relaxed (ΔSCF)", "program": "dft", "known_error": "We have set no line with a U against a measurement. Without one, r²SCAN's own energies in crystals with a gap were usually too high, by up to 1.3 eV for a 1s line and 3.8 for others."}, "notes": ["The spins were started in the crystal's antiferromagnetic order.", "The energies are the calculation's own, with no measured line to set their scale. In the supercell, the DFT code's search for a lower state of the electrons was off. Satellites, vibrations and surfaces are left out.", "The remaining notes are on the crystal's structure and ground state.", "r²SCAN+U can choose the wrong magnetic order, or give one to a crystal that really has none.", "With a U, an order of the d orbitals can distort a crystal far more than it really does."], "caution": "Some of these results are doubtful; see the notes after them.", "values": {"binding_energy_from_the_fermi_level_eV": null, "counted_from": "the Fermi level"}, "structure": {"cell": {"a": 4.065, "c": 3.902}, "sites": [["Sr", "1a", 0, 0, 0], ["Mo", "1d", 0.5, 0.5, 0.5], ["O", "1c", 0.5, 0.5, 0], ["O", "2e", 0, 0.5, 0.5]], "relaxed_in": "r²SCAN+U (U = 2.7 eV on Mo)", "starting_structure": "a calculated one from the Materials Project"}, "ground_state": {"method": "r²SCAN+U", "program": "dft", "energy_above_hull_meV_per_atom": 30, "magnetic_order": "antiferromagnetic"}, "notes_on_the_results": {"notes": ["A magnetic oxide or halide that has no gap here may be a false metal, whose orbitals can rearrange throughout the supercell once the hole lowers the symmetry, and so make the hole too cheap. A check of that in a cell of another size gave no result, so these numbers aren't counted as this crystal's values.", "These are the figures that aren't counted. Sr 134.05 eV.", "The DFT code warns that with a hole the electrons may not have ended in the intended state or in the lowest, so that energy is less sure.", "The remaining notes are on the crystal's structure and ground state.", "The crystal's relaxation began in space group Pm-3m with 5 atoms in the primitive cell, and didn't keep that symmetry.", "The crystal lies 30 meV per atom above another structure of this formula, one from the Materials Project in space group P-1.", "The crystal comes out as a metal with its U, which suits insulators: a U favours moments, and an order of charges or orbitals that would open a gap can be missed."]}, "run_times": {"this_property": ["r²SCAN+U single point (10 atoms, 300 k-points, spin-polarised): 23 s on 4 vCPUs (AMD EPYC).", "r²SCAN+U ΔSCF core-level binding energy from a ground state and a core-hole run, 2 runs (spin-polarised): 41 s (20 atoms, 5×5×5 k-mesh) and 71 s (40 atoms, 75 k-points) on 16 vCPUs (AMD EPYC).", "r²SCAN single point (10 atoms, 300 k-points, spin-polarised): 23 s on 4 vCPUs (AMD EPYC).", "r²SCAN ΔSCF core-level binding energy from a ground state and a core-hole run (40 atoms, 75 k-points, spin-polarised): 90 s on 16 vCPUs (AMD EPYC).", "Together these used 57 vCPU-minutes."]}}